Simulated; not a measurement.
{"material": "amorphous SiO₂/largely crystalline HfO₂ with an oxide layer of 75% Be and 25% Sr", "family": "dipole layers between amorphous silica and largely crystalline hafnia", "design": {"dopant": "Be", "codopant": "Sr", "share": 25}, "added_cations_1e14_per_cm2": {"Be": 5.44, "Sr": 1.81}, "method": "Learned potentials made this structure. NEP89 quenched the two films, and PET-MAD relaxed them, and then, with every mass set to 25 u, melted the middle of the stack at 5000 K, held it at 3200 K for 4.5 ps, cooled it to 1400 K in 9 ps and then to 100 K, and relaxed it. r²SCAN at 500 eV (PAW, Γ point, dipole correction) then relaxed it for up to 12 steps, towards 0.12 eV/Å. Atoms tagged 0 stayed where the potentials put them, and those tagged 2 moved as one body. The undoped stacks' and crystalline oxides' values were calculated beforehand in the DFT code, with the same PAW files. A threshold shift is the vacuum step of a blank, which is the same stack with a layer of HfO₂, less this stack's.", "check_against_measurements": "This method missed its check: for six elements, differences between mean shifts were 0.32 V off, where 0.25 was allowed and predicting no change gives 0.44. That supports a large change's direction, and not its size. The other quantities are unchecked. No measured shift was compared for Be. Measured with Sr alone, in other stacks: the most negative of five caps of unknown dose (Kirsch et al., Applied Physics Letters, 2008), whose shifts were 0.25 to 0.6 V in size (Sivasubramani et al., VLSI Symposium 2007).", "limits": "There is no silicon channel, gate metal or fixed charge, and the layer was put at the interface by hand. The potentials have no explicit long-range electrostatics. PET-MAD's energies favour large dipoles more than r²SCAN's do, so it probably exaggerates differences between layers. The slab's free faces can set its gap. The melt's height is fixed by an assumed volume for each oxide, which the added thickness mostly repeats.", "note": "This is one small glass. Its step scatters from glass to glass by 0.6 to 1.2 V, depending on the layer, so only the mean of many is a prediction. A state's shares are as the DFT code divides it among the atoms, and another division would give other shares.", "zero_of_the_shifts": "The blank only adds HfO₂ to HfO₂, which should shift nothing, yet its vacuum step lies 0.26 ± 0.05 V from that of the stack with no layer, for an unknown cause. So the zero of these shifts is unsure by about that much, and those from the blank were mostly more negative than the measured ones.", "threshold_shift_of_all_cells_V": {"mean": -0.321, "standard_error": 0.072, "cells": 128, "mean_from_the_stack_with_no_layer": -0.056}, "r2SCAN": {"vacuum_step_hafnia_less_silica_eV": -0.651, "slab_gap_eV": 4.469, "highest_filled_state_shares": {"O": 0.95, "Si": 0.0, "Hf": 0.04, "Sr": 0.0, "Be": 0.0}, "lowest_empty_state_shares": {"O": 0.63, "Si": 0.14, "Hf": 0.15, "Sr": 0.03, "Be": 0.05}, "threshold_shift_V": -0.941, "largest_force_left_eV_per_angstrom": 0.104, "dopants": {"Be": {"effective_coordination_number": 3.08, "oxygen_bond_angstrom": 1.556, "share_of_its_oxygens_on_Si": 0.33, "share_of_its_oxygens_on_Hf": 0.53}, "Sr": {"effective_coordination_number": 5.29, "oxygen_bond_angstrom": 2.557, "share_of_its_oxygens_on_Si": 0.0, "share_of_its_oxygens_on_Hf": 0.9}}, "Si_O_Si_bridges": 45, "oxygens_on_one_Si": 6, "O_O_bonds": 0}, "structure_from_the_learned_potentials": {"cell_angstrom": [10.5, 10.5, 28.0], "elements": "O O O Si O Si O Si O O O Si Si O Si O Si O O Si O O O Si Si O O O Si Si O Si O Si O Si O Si O Si O O Si O Si O O O O Si O O O O O O O O O O Si O Si O Si O O O O O Si O O O O O Hf O Hf Hf Hf Hf O O O O Hf O O Hf O O Hf O O Hf O O Hf O O O Hf O O O O Hf O Hf Hf O O O Hf O Hf O Hf O Hf O O Hf O O O O O O O O O O Hf Hf O Hf O Hf O O Hf O O Sr Be O O O O Be O Be O Be Sr Be O Be", "tags": "0001011001011100000101101101110001101010100110110100101011000011010100011111211122112121222222122211211121212212221112121112222121121121221221121111111111111111", "positions_angstrom": [[5.747, 2.725, 7.667], [1.735, 3.892, 5.698], [0.318, 4.396, 7.845], [6.316, 3.041, 9.169], [6.294, 5.914, 7.527], [4.764, 3.286, 11.722], [1.687, 3.679, 9.972], [0.259, 4.372, 6.218], [9.318, 0.576, 5.437], [10.346, 5.29, 10.647], [5.131, 6.697, 5.431], [9.722, 9.613, 10.575], [0.814, 4.907, 9.357], [0.754, 1.989, 11.809], [8.843, 1.992, 6.097], [10.344, 5.91, 5.814], [7.461, 5.685, 8.629], [9.013, 8.357, 6.077], [1.593, 8.544, 7.801], [6.689, 9.131, 10.991], [6.5, 4.325, 5.476], [5.63, 9.004, 9.794], [10.157, 9.992, 12.165], [5.953, 2.95, 6.078], [1.598, 7.934, 9.285], [6.526, 7.898, 12.029], [3.918, 0.04, 8.664], [0.748, 7.363, 12.541], [10.283, 6.099, 12.095], [4.228, 8.96, 9.012], [9.634, 3.344, 5.607], [9.035, 6.769, 6.279], [1.346, 0.962, 8.469], [1.888, 3.118, 11.506], [5.976, 2.393, 12.412], [6.416, 5.857, 5.898], [0.298, 8.55, 10.046], [2.049, 9.017, 6.318], [6.946, 1.789, 10.002], [10.226, 0.905, 8.5], [7.151, 6.4, 10.022], [4.352, 7.884, 7.77], [3.193, 3.701, 6.427], [1.593, 6.326, 9.151], [7.348, 6.524, 11.637], [0.735, 9.336, 5.461], [2.998, 8.428, 9.956], [6.849, 5.297, 12.484], [9.304, 1.963, 7.666], [7.086, 1.486, 11.601], [8.743, 6.346, 7.851], [9.842, 10.011, 7.773], [10.173, 5.265, 13.479], [4.4, 3.028, 5.514], [8.209, 9.129, 10.396], [3.531, 5.275, 6.908], [5.213, 3.68, 10.2], [3.389, 2.426, 11.586], [7.236, 1.981, 5.762], [2.794, 10.474, 6.426], [9.833, 9.723, 6.173], [7.792, 6.409, 5.323], [10.086, 1.207, 12.607], [8.586, 1.694, 12.166], [3.943, 6.858, 6.534], [9.785, 0.635, 10.01], [7.516, 4.09, 8.946], [8.88, 6.927, 11.923], [2.828, 7.73, 5.72], [3.059, 2.506, 7.549], [2.815, 0.906, 7.778], [6.532, 10.486, 11.848], [2.141, 2.612, 18.921], [8.007, 0.158, 14.545], [9.901, 8.541, 14.428], [0.692, 7.583, 16.726], [0.383, 5.549, 22.246], [3.589, 9.765, 16.677], [9.002, 3.903, 17.36], [0.493, 1.333, 18.586], [2.134, 8.214, 21.142], [7.381, 5.55, 22.246], [9.117, 0.252, 18.837], [5.648, 5.845, 14.903], [7.383, 6.802, 20.663], [5.802, 0.117, 17.947], [9.132, 8.213, 21.144], [5.652, 2.454, 19.048], [7.38, 4.078, 20.858], [5.629, 2.962, 21.148], [0.381, 9.328, 20.859], [9.13, 4.402, 22.674], [7.383, 0.297, 22.252], [7.38, 1.551, 20.671], [2.167, 0.125, 18.771], [0.382, 0.296, 22.253], [5.636, 9.65, 22.674], [2.132, 4.4, 22.676], [10.253, 6.549, 15.002], [10.387, 5.189, 16.554], [7.384, 9.331, 20.855], [5.548, 7.902, 19.001], [7.128, 6.294, 18.547], [3.933, 2.17, 16.672], [5.627, 1.594, 22.625], [10.398, 1.31, 14.163], [2.13, 6.842, 22.614], [0.334, 6.493, 18.44], [5.632, 6.845, 22.616], [3.88, 5.55, 22.244], [3.91, 1.401, 18.421], [3.878, 4.076, 20.856], [9.13, 9.648, 22.677], [9.133, 1.592, 22.625], [1.898, 9.155, 17.379], [9.294, 8.029, 18.948], [5.29, 8.764, 17.1], [2.129, 1.59, 22.627], [9.401, 0.811, 15.836], [5.629, 4.404, 22.67], [7.829, 8.718, 15.142], [5.463, 5.278, 18.755], [5.902, 9.235, 15.26], [2.13, 2.959, 21.151], [0.381, 6.801, 20.661], [3.882, 6.802, 20.661], [2.134, 9.648, 22.672], [10.475, 2.44, 16.878], [9.134, 6.843, 22.618], [6.887, 7.404, 16.84], [2.126, 7.896, 18.976], [0.382, 1.55, 20.669], [2.057, 5.363, 18.388], [8.534, 9.54, 16.765], [9.13, 2.962, 21.15], [3.791, 6.298, 18.674], [3.879, 1.551, 20.669], [5.634, 8.214, 21.142], [4.046, 7.037, 16.793], [3.884, 0.297, 22.252], [3.886, 9.33, 20.858], [9.03, 2.769, 19.048], [7.323, 1.331, 18.606], [0.382, 4.077, 20.859], [1.92, 4.302, 12.57], [5.767, 1.185, 15.242], [6.99, 6.042, 15.782], [7.38, 4.923, 16.86], [2.997, 5.404, 14.858], [4.49, 4.467, 12.835], [7.874, 2.019, 16.722], [3.03, 4.824, 13.456], [9.072, 5.431, 18.759], [9.068, 9.339, 18.203], [8.295, 6.656, 15.008], [0.003, 8.625, 13.046], [2.088, 3.754, 16.491], [5.727, 5.266, 13.488], [0.46, 10.464, 16.911], [4.212, 6.11, 15.473]]}, "structure_after_r2SCAN": {"cell_angstrom": [10.5, 10.5, 28.0], "elements": "O O O Si O Si O Si O O O Si Si O Si O Si O O Si O O O Si Si O O O Si Si O Si O Si O Si O Si O Si O O Si O Si O O O O Si O O O O O O O O O O Si O Si O Si O O O O O Si O O O O O Hf O Hf Hf Hf Hf O O O O Hf O O Hf O O Hf O O Hf O O Hf O O O Hf O O O O Hf O Hf Hf O O O Hf O Hf O Hf O Hf O O Hf O O O O O O O O O O Hf Hf O Hf O Hf O O Hf O O Sr Be O O O O Be O Be O Be Sr Be O Be", "tags": "0001011001011100000101101101110001101010100110110100101011000011010100011111211122112121222222122211211121212212221112121112222121121121221221121111111111111111", "positions_angstrom": [[5.747, 2.725, 7.667], [1.735, 3.892, 5.698], [0.318, 4.396, 7.845], [6.308, 3.042, 9.159], [6.294, 5.914, 7.527], [4.662, 3.188, 11.635], [1.613, 3.557, 9.913], [0.259, 4.372, 6.218], [9.318, 0.576, 5.437], [10.28, 5.189, 10.568], [5.131, 6.697, 5.431], [9.669, 9.548, 10.495], [0.81, 4.853, 9.346], [0.716, 1.783, 11.787], [8.843, 1.992, 6.097], [10.344, 5.91, 5.814], [7.461, 5.685, 8.629], [9.013, 8.357, 6.077], [1.593, 8.544, 7.801], [6.661, 9.089, 10.962], [6.5, 4.325, 5.476], [5.577, 8.916, 9.807], [10.062, 9.858, 12.095], [5.953, 2.95, 6.078], [1.572, 7.889, 9.274], [6.562, 7.903, 12.081], [3.918, 0.04, 8.664], [0.704, 7.283, 12.296], [10.238, 6.005, 12.005], [4.187, 8.948, 9.015], [9.634, 3.344, 5.607], [9.035, 6.769, 6.279], [1.346, 0.962, 8.469], [1.802, 2.937, 11.423], [5.895, 2.344, 12.343], [6.416, 5.857, 5.898], [0.224, 8.49, 9.94], [2.049, 9.017, 6.318], [6.93, 1.777, 9.961], [10.226, 0.905, 8.5], [7.051, 6.409, 9.994], [4.352, 7.884, 7.77], [3.193, 3.701, 6.427], [1.603, 6.275, 9.171], [7.253, 6.46, 11.612], [0.735, 9.336, 5.461], [2.955, 8.416, 9.95], [6.622, 5.262, 12.398], [9.304, 1.963, 7.666], [7.027, 1.448, 11.556], [8.743, 6.346, 7.851], [9.842, 10.011, 7.773], [10.104, 5.176, 13.387], [4.4, 3.028, 5.514], [8.151, 9.076, 10.318], [3.531, 5.275, 6.908], [5.152, 3.643, 10.146], [3.322, 2.28, 11.466], [7.236, 1.981, 5.762], [2.794, 10.474, 6.426], [9.833, 9.723, 6.173], [7.792, 6.409, 5.323], [9.996, 1.046, 12.559], [8.529, 1.628, 12.111], [3.943, 6.858, 6.534], [9.746, 0.59, 9.985], [7.516, 4.09, 8.946], [8.797, 6.766, 11.849], [2.828, 7.73, 5.72], [3.059, 2.506, 7.549], [2.815, 0.906, 7.778], [6.448, 10.459, 11.759], [1.687, 2.184, 18.708], [7.703, -0.088, 14.281], [9.618, 8.26, 14.218], [0.27, 7.264, 16.622], [-0.098, 5.114, 22.067], [3.255, 9.614, 16.837], [8.571, 3.548, 17.187], [0.047, 0.941, 18.422], [1.653, 7.778, 20.962], [6.9, 5.115, 22.067], [8.656, -0.156, 18.54], [5.286, 5.749, 14.765], [6.902, 6.367, 20.483], [5.53, -0.261, 17.751], [8.651, 7.778, 20.965], [5.171, 2.038, 18.863], [6.899, 3.643, 20.679], [5.148, 2.527, 20.969], [-0.1, 8.893, 20.679], [8.649, 3.967, 22.494], [6.902, -0.138, 22.073], [6.899, 1.116, 20.491], [1.632, -0.32, 18.732], [-0.099, -0.139, 22.073], [5.155, 9.215, 22.494], [1.651, 3.964, 22.496], [9.834, 6.326, 14.97], [9.957, 4.859, 16.425], [6.904, 8.896, 20.676], [5.078, 7.536, 18.833], [6.729, 5.941, 18.374], [3.523, 1.819, 16.506], [5.146, 1.159, 22.445], [10.206, 1.073, 14.126], [1.649, 6.407, 22.434], [-0.091, 6.094, 18.292], [5.151, 6.41, 22.437], [3.4, 5.114, 22.065], [3.456, 0.941, 18.206], [3.397, 3.641, 20.677], [8.649, 9.213, 22.497], [8.652, 1.157, 22.445], [1.523, 8.807, 17.285], [8.749, 7.616, 18.731], [4.951, 8.458, 16.952], [1.648, 1.154, 22.448], [9.045, 0.473, 15.686], [5.148, 3.969, 22.491], [7.411, 8.486, 14.772], [5.022, 4.941, 18.478], [5.509, 9.003, 15.092], [1.649, 2.524, 20.972], [-0.1, 6.366, 20.482], [3.401, 6.367, 20.481], [1.653, 9.212, 22.492], [10.037, 2.097, 16.725], [8.653, 6.408, 22.439], [6.487, 7.091, 16.717], [1.65, 7.486, 18.833], [-0.1, 1.114, 20.49], [1.645, 4.997, 18.185], [8.201, 9.132, 16.438], [8.649, 2.526, 20.97], [3.366, 5.966, 18.481], [3.398, 1.115, 20.49], [5.154, 7.778, 20.962], [3.55, 6.878, 16.62], [3.403, -0.138, 22.072], [3.405, 8.894, 20.678], [8.571, 2.378, 18.87], [6.907, 1.019, 18.436], [-0.099, 3.641, 20.68], [1.758, 4.112, 12.479], [5.413, 0.968, 15.107], [6.624, 5.832, 15.648], [7.002, 4.627, 16.631], [2.715, 5.078, 14.805], [4.296, 4.349, 12.726], [7.457, 1.697, 16.512], [2.836, 4.607, 13.389], [8.638, 5.016, 18.626], [8.576, 8.92, 17.937], [7.891, 6.422, 14.815], [-0.115, 8.43, 12.937], [1.662, 3.374, 16.299], [5.47, 5.191, 13.368], [0.133, 10.124, 16.708], [3.85, 5.905, 15.366]]}, "run_times": ["melt and quench of 2 cells with the learned potential PET-MAD, 64 runs (160 atoms): 2,404 to 5,234 s each on 4 vCPUs (AMD EPYC, Intel Xeon).", "r²SCAN relaxation, 128 runs (160 atoms): 104 to 851 s each on 16 vCPUs (AMD EPYC, Intel Xeon).", "HSE06 single point, 4 runs (160 atoms): 372 to 573 s each on 16 vCPUs (AMD EPYC, Intel Xeon)."]}